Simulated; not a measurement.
{"formula": "YBO2Se", "space_group": "Cmc2_1", "property": "spontaneous polarisation and its reversal", "method": {"name": "r²SCAN, by the Berry phase along a path from a relaxed non-polar structure, at 0 K", "program": "The DFT code, with our own scripts for that structure, the path, the branch and the barrier", "known_error": "No measurement tests this route's polarisation, but those of 22 ferroelectric phases were typically 28% from the measured ones in our tests."}, "notes": ["The polarisation by this route is the change from the reference, a non-polar structure halfway to the reversed crystal, on the one branch that the Berry phase follows over 6 points of a path from there to the crystal, which are interpolated and not relaxed. It is the charge that this route carries, and one that moves other atoms, or turns whole molecules, can give another size or the opposite sign.", "The reference was relaxed with its symmetry held, and is given with its own axes, origin and order of sites.", "The shifts of the crystal's sites run from the reference to the crystal, and are measured from the mean of the O atoms.", "The reference is the top of the path. Another route could be easier.", "The ideal field comes from the path's steepest slope of the energy against the polarisation, with the whole crystal turning over at once. Real crystals switch at far lower fields, by moving the walls between domains, if they don't break down first.", "The remaining notes are on the crystal's structure and ground state.", "The gap in r²SCAN is typically 20 to 30% too narrow, by our tests."], "caution": "Some of these results are doubtful; see the notes after them.", "values": {"spontaneous_polarisation_μC_per_cm2": null, "switching_barrier_upper_bound_meV_per_atom": 290, "polar_well_depth_upper_bound_meV_per_atom": 290, "ideal_switching_field_upper_bound_MV_per_cm": 122, "polarisation_by_this_route_μC_per_cm2": 33.5, "its_components_along_the_axes_μC_per_cm2": {"c": -33.5}, "quanta_between_branches_μC_per_cm2": {"c": 34.5}, "shifts_along_the_polarisation_Å": {"Y": 0.2, "B": 0.57, "O1": -0.14, "O2": 0.14, "Se": 0.17}, "reference_band_gap_eV": 3.08, "reference_energy_above_the_crystal_meV_per_atom": 290, "reference_structure": {"space_group": "Cmcm", "cell": {"a": 5.589, "b": 16.363, "c": 4.435}, "sites": [["Y", "4c", 0, 0.1783, 0.25], ["B", "4c", 0, 0.9598, 0.25], ["O", "4c", 0, 0.0373, 0.25], ["O", "4c", 0, 0.8819, 0.25], ["Se", "4c", 0, 0.6936, 0.25]]}}, "structure": {"cell": {"a": 5.636, "b": 16.49, "c": 4.18}, "sites": [["Y", "4a", 0, 0.1805, 0], ["B", "4a", 0, 0.0403, 0.4118], ["O", "4a", 0, 0.0315, 0.0808], ["O", "4a", 0, 0.116, 0.5155], ["Se", "4a", 0, 0.3101, 0.5077]], "relaxed_in": "r²SCAN", "starting_structure": "a calculated one from the Open Quantum Materials Database"}, "ground_state": {"method": "r²SCAN", "program": "dft", "energy_above_hull_meV_per_atom": 0, "magnetic_order": "none"}, "notes_on_the_results": {"notes": ["The polarisation is given as this route's and not as the crystal's, since the route breaks covalent bonds of B and O, and so doesn't show that a field could reverse the crystal.", "The path has a gap at every point that was calculated."]}, "run_times": {"this_property": ["r²SCAN relaxation (10 atoms, 48 k-points, 8 steps): 50 s on 4 vCPUs (Intel Xeon).", "r²SCAN single point (10 atoms, 224 k-points): 8 s on 4 vCPUs (AMD EPYC).", "r²SCAN single point with band energies, 2 runs (10 atoms, 48 k-points): 5 s (bands at 16 k-points) and 32 s (bands at 78 k-points) on 4 vCPUs.", "r²SCAN single point with Berry-phase polarisation, 6 runs (10 atoms, 150 k-points): 16 to 45 s each on 4 vCPUs, summing to 2.7 min.", "Together these used 17 vCPU-minutes."]}}